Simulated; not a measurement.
{"material": "amorphous Sm₀.₆Hf₀.₄O₁.₇ on 4H-SiC", "family": "amorphous insulators on GaN and silicon carbide", "design": {"channel": "4H-SiC", "host": "Sm", "guest": "Hf", "share": 0.4, "nitrogen": 0}, "what": "one periodic stack of amorphous Sm₀.₆Hf₀.₄O₁.₇ and 4H-SiC(0001), with two interfaces", "formula": "Hf13Sm20C120H24O68Si120", "method": "Quenched from the melt with the learned potential PET-MAD, and partly relaxed in r²SCAN (our DFT code) with the channel's inner planes held. The barriers use this stack's line-up, HSE06 edges for the channel, and dielectric-dependent PBE0 edges for the vibrating glass. The channel is two mirrored halves, whose backs are capped with hydrogen and face each other across a gap.", "check_against_measurements": {"summary": "Barriers for holes were compared with 18 photoemission values from three groups, mostly of simple oxides on GaN. A change of insulator within one group's values was 0.63 eV off, against 1.03 eV for predicting no change, but among the metal oxides alone it was hardly better than predicting no change. Barriers for electrons failed the same check (1.6 eV off, no better than no change), and oxynitrides, the interface's own dipole and the other properties are unchecked.", "properties": {"barrier for holes": {"bar": "missed, with an error in a change of 0.63 eV, where 0.5 was allowed and predicting no change gives 1.03", "least_change_taken_as_resolved": "0.65 eV"}}, "failed": {"barrier for electrons": "an error in a change of 1.63 eV, against a bar of 0.50 and 1.60 for predicting no change"}}, "known_limit": "Against 12 measured cases on GaN and SiC, ten of this method's conduction edges were within about 0.8 eV, as often high as low. MgO's was about 3 eV too low, and that of an oxide of Al and Ti 1.5 eV too high. So a change in the barrier for electrons between insulators was no better than predicting none. Where our DFT code holds a lanthanide's 4f shell in the core, it uses pslibrary's PAW files with an added f projector. That projector was set by agreement with VASP, so a repeat in VASP isn't wholly independent.", "caveats": ["The learned potential treated Sm as Y. DFT has Sm with its 4f shell in the core, so the edges leave out any 4f levels.", "By our own rule, a cell is partly crystallised if its cations' strongest Bragg peak is over half a perfect crystal's. Glassy ones have 0.15 to 0.4 of it, and some lie between.", "The hybrid's gaps of these glasses can miss those of real films by about 2 eV either way. Silica's is 9.9 eV against a measured 8.9 (Afanas'ev and Stesmans, 2000), and MgO's barriers on GaN are 2.3 eV for holes and 0.1 for electrons, against a measured 1.2 and 2.8 (Supardan and colleagues, 2019)."], "quench_ps": 13.8, "partly_crystallised": false, "strongest_bragg_peak_of_the_cations": 0.317, "barriers_ev": {"electrons": 0.169, "holes": 2.561}, "r2scan_gap_at_one_k_point_ev": 2.467, "largest_force_left_ev_angstrom": 0.032, "structure_from_learned_potential": {"lattice_angstrom": [[9.228, 5.328, 0.0], [-9.228, 5.328, 0.0], [0.0, 0.0, 44.333]], "sites_fractional": [["Si", 0.0024, 0.5047, 0.6154], ["Si", 0.1665, 0.8344, 0.6184], ["Si", 0.0001, 0.0002, 0.6173], ["Si", 0.1631, 0.332, 0.6167], ["Si", 0.3309, 0.6648, 0.6187], ["Si", 0.3278, 0.1626, 0.6189], ["Si", 0.4942, 0.4978, 0.6193], ["Si", 0.6661, 0.8347, 0.619], ["Si", 0.4995, 0.004, 0.6197], ["Si", 0.6748, 0.3359, 0.6197], ["Si", 0.8315, 0.6681, 0.6198], ["Si", 0.8345, 0.1693, 0.6165], ["C", 0.1696, 0.6706, 0.6034], ["C", 0.3335, 0.0005, 0.6041], ["C", 0.1653, 0.166, 0.6034], ["C", 0.3313, 0.4994, 0.6036], ["C", 0.4994, 0.8352, 0.6056], ["C", 0.501, 0.332, 0.6065], ["C", 0.6629, 0.6663, 0.6052], ["C", 0.8326, 0.0001, 0.6041], ["C", 0.6666, 0.1673, 0.6042], ["C", 0.833, 0.503, 0.6038], ["C", 0.9987, 0.8331, 0.6042], ["C", 0.9988, 0.3345, 0.6025], ["Si", 0.1677, 0.6679, 0.5612], ["Si", 0.3335, 0.0001, 0.5617], ["Si", 0.1666, 0.1663, 0.5611], ["Si", 0.3333, 0.5002, 0.5613], ["Si", 0.4998, 0.8337, 0.5621], ["Si", 0.5004, 0.3331, 0.5624], ["Si", 0.6657, 0.6665, 0.562], ["Si", 0.833, 0.9996, 0.5613], ["Si", 0.6662, 0.1668, 0.5615], ["Si", 0.8326, 0.5005, 0.5614], ["Si", 0.9997, 0.833, 0.5616], ["Si", 0.9997, 0.3334, 0.5606], ["C", 0.1667, 0.5, 0.5473], ["C", 0.3333, 0.8333, 0.5473], ["C", 0.1667, 1.0, 0.5473], ["C", 0.3333, 0.3333, 0.5473], ["C", 0.5, 0.6667, 0.5473], ["C", 0.5, 0.1667, 0.5473], ["C", 0.6667, 0.5, 0.5473], ["C", 0.8333, 0.8333, 0.5473], ["C", 0.6667, 1.0, 0.5473], ["C", 0.8333, 0.3333, 0.5473], ["C", 0.0, 0.6667, 0.5473], ["C", 0.0, 0.1667, 0.5473], ["Si", 0.1667, 0.5, 0.5046], ["Si", 0.3333, 0.8333, 0.5046], ["Si", 0.1667, 1.0, 0.5046], ["Si", 0.3333, 0.3333, 0.5046], ["Si", 0.5, 0.6667, 0.5046], ["Si", 0.5, 0.1667, 0.5046], ["Si", 0.6667, 0.5, 0.5046], ["Si", 0.8333, 0.8333, 0.5046], ["Si", 0.6667, 1.0, 0.5046], ["Si", 0.8333, 0.3333, 0.5046], ["Si", 0.0, 0.6667, 0.5046], ["Si", 0.0, 0.1667, 0.5046], ["C", 0.1667, 0.6667, 0.4903], ["C", 0.3333, 0.0, 0.4903], ["C", 0.1667, 0.1667, 0.4903], ["C", 0.3333, 0.5, 0.4903], ["C", 0.5, 0.8333, 0.4903], ["C", 0.5, 0.3333, 0.4903], ["C", 0.6667, 0.6667, 0.4903], ["C", 0.8333, 0.0, 0.4903], ["C", 0.6667, 0.1667, 0.4903], ["C", 0.8333, 0.5, 0.4903], ["C", 0.0, 0.8333, 0.4903], ["C", 0.0, 0.3333, 0.4903], ["Si", 0.1667, 0.6667, 0.4477], ["Si", 0.3333, 0.0, 0.4477], ["Si", 0.1667, 0.1667, 0.4477], ["Si", 0.3333, 0.5, 0.4477], ["Si", 0.5, 0.8333, 0.4477], ["Si", 0.5, 0.3333, 0.4477], ["Si", 0.6667, 0.6667, 0.4477], ["Si", 0.8333, 0.0, 0.4477], ["Si", 0.6667, 0.1667, 0.4477], ["Si", 0.8333, 0.5, 0.4477], ["Si", 0.0, 0.8333, 0.4477], ["Si", 0.0, 0.3333, 0.4477], ["C", 1.0, 0.5, 0.4337], ["C", 0.1667, 0.8333, 0.4337], ["C", 0.0, 0.0, 0.4337], ["C", 0.1667, 0.3333, 0.4337], ["C", 0.3333, 0.6667, 0.4337], ["C", 0.3333, 0.1667, 0.4337], ["C", 0.5, 0.5, 0.4337], ["C", 0.6667, 0.8333, 0.4337], ["C", 0.5, 1.0, 0.4337], ["C", 0.6667, 0.3333, 0.4337], ["C", 0.8333, 0.6667, 0.4337], ["C", 0.8333, 0.1667, 0.4337], ["Si", 1.0, 0.5, 0.391], ["Si", 0.1667, 0.8333, 0.391], ["Si", 0.0, 0.0, 0.391], ["Si", 0.1667, 0.3333, 0.391], ["Si", 0.3333, 0.6667, 0.391], ["Si", 0.3333, 0.1667, 0.391], ["Si", 0.5, 0.5, 0.391], ["Si", 0.6667, 0.8333, 0.391], ["Si", 0.5, 1.0, 0.391], ["Si", 0.6667, 0.3333, 0.391], ["Si", 0.8333, 0.6667, 0.391], ["Si", 0.8333, 0.1667, 0.391], ["C", 0.1667, 0.6667, 0.3767], ["C", 0.3333, 0.0, 0.3767], ["C", 0.1667, 0.1667, 0.3767], ["C", 0.3333, 0.5, 0.3767], ["C", 0.5, 0.8333, 0.3767], ["C", 0.5, 0.3333, 0.3767], ["C", 0.6667, 0.6667, 0.3767], ["C", 0.8333, 0.0, 0.3767], ["C", 0.6667, 0.1667, 0.3767], ["C", 0.8333, 0.5, 0.3767], ["C", 0.0, 0.8333, 0.3767], ["C", 0.0, 0.3333, 0.3767], ["H", 0.1667, 0.6667, 0.3526], ["H", 0.3333, 0.0, 0.3526], ["H", 0.1667, 0.1667, 0.3526], ["H", 0.3333, 0.5, 0.3526], ["H", 0.5, 0.8333, 0.3526], ["H", 0.5, 0.3333, 0.3526], ["H", 0.6667, 0.6667, 0.3526], ["H", 0.8333, 0.0, 0.3526], ["H", 0.6667, 0.1667, 0.3526], ["H", 0.8333, 0.5, 0.3526], ["H", 0.0, 0.8333, 0.3526], ["H", 0.0, 0.3333, 0.3526], ["Si", 0.0009, 0.5019, 0.9988], ["Si", 0.1687, 0.8351, 0.0005], ["Si", 0.002, 0.9968, 0.0007], ["Si", 0.1698, 0.3355, 1.0], ["Si", 0.334, 0.6707, 0.9984], ["Si", 0.334, 0.1723, 0.9987], ["Si", 0.5038, 0.5063, 0.9974], ["Si", 0.6678, 0.8387, 0.0008], ["Si", 0.4989, 0.0021, 0.9993], ["Si", 0.6696, 0.3342, 0.9979], ["Si", 0.8361, 0.6678, 0.0006], ["Si", 0.8341, 0.167, 0.0], ["C", 0.1669, 0.6672, 0.0136], ["C", 0.3341, 0.004, 0.0137], ["C", 0.1672, 0.168, 0.0143], ["C", 0.3366, 0.5038, 0.0131], ["C", 0.4994, 0.836, 0.0139], ["C", 0.5036, 0.3383, 0.0121], ["C", 0.669, 0.6701, 0.0134], ["C", 0.836, 0.0024, 0.0144], ["C", 0.667, 0.1672, 0.0135], ["C", 0.8342, 0.5001, 0.0137], ["C", 0.0017, 0.8318, 0.015], ["C", 0.0011, 0.3353, 0.0133], ["Si", 0.1666, 0.6664, 0.0564], ["Si", 0.3336, 0.0009, 0.0565], ["Si", 0.167, 0.167, 0.0567], ["Si", 0.3343, 0.5008, 0.0561], ["Si", 0.4995, 0.8337, 0.0566], ["Si", 0.5008, 0.3345, 0.0557], ["Si", 0.6666, 0.6667, 0.0564], ["Si", 0.8338, 0.0007, 0.0569], ["Si", 0.6665, 0.1667, 0.0564], ["Si", 0.8334, 0.4997, 0.0564], ["Si", 0.0003, 0.8329, 0.0572], ["Si", 0.0002, 0.3338, 0.0564], ["C", 0.1667, 0.5, 0.0709], ["C", 0.3333, 0.8333, 0.0709], ["C", 0.1667, 1.0, 0.0709], ["C", 0.3333, 0.3333, 0.0709], ["C", 0.5, 0.6667, 0.0709], ["C", 0.5, 0.1667, 0.0709], ["C", 0.6667, 0.5, 0.0709], ["C", 0.8333, 0.8333, 0.0709], ["C", 0.6667, 1.0, 0.0709], ["C", 0.8333, 0.3333, 0.0709], ["C", 0.0, 0.6667, 0.0709], ["C", 0.0, 0.1667, 0.0709], ["Si", 0.1667, 0.5, 0.1136], ["Si", 0.3333, 0.8333, 0.1136], ["Si", 0.1667, 1.0, 0.1136], ["Si", 0.3333, 0.3333, 0.1136], ["Si", 0.5, 0.6667, 0.1136], ["Si", 0.5, 0.1667, 0.1136], ["Si", 0.6667, 0.5, 0.1136], ["Si", 0.8333, 0.8333, 0.1136], ["Si", 0.6667, 1.0, 0.1136], ["Si", 0.8333, 0.3333, 0.1136], ["Si", 0.0, 0.6667, 0.1136], ["Si", 0.0, 0.1667, 0.1136], ["C", 0.1667, 0.6667, 0.1278], ["C", 0.3333, 0.0, 0.1278], ["C", 0.1667, 0.1667, 0.1278], ["C", 0.3333, 0.5, 0.1278], ["C", 0.5, 0.8333, 0.1278], ["C", 0.5, 0.3333, 0.1278], ["C", 0.6667, 0.6667, 0.1278], ["C", 0.8333, 0.0, 0.1278], ["C", 0.6667, 0.1667, 0.1278], ["C", 0.8333, 0.5, 0.1278], ["C", 0.0, 0.8333, 0.1278], ["C", 0.0, 0.3333, 0.1278], ["Si", 0.1667, 0.6667, 0.1704], ["Si", 0.3333, 0.0, 0.1704], ["Si", 0.1667, 0.1667, 0.1704], ["Si", 0.3333, 0.5, 0.1704], ["Si", 0.5, 0.8333, 0.1704], ["Si", 0.5, 0.3333, 0.1704], ["Si", 0.6667, 0.6667, 0.1704], ["Si", 0.8333, 0.0, 0.1704], ["Si", 0.6667, 0.1667, 0.1704], ["Si", 0.8333, 0.5, 0.1704], ["Si", 0.0, 0.8333, 0.1704], ["Si", 0.0, 0.3333, 0.1704], ["C", 1.0, 0.5, 0.1845], ["C", 0.1667, 0.8333, 0.1845], ["C", 0.0, 0.0, 0.1845], ["C", 0.1667, 0.3333, 0.1845], ["C", 0.3333, 0.6667, 0.1845], ["C", 0.3333, 0.1667, 0.1845], ["C", 0.5, 0.5, 0.1845], ["C", 0.6667, 0.8333, 0.1845], ["C", 0.5, 1.0, 0.1845], ["C", 0.6667, 0.3333, 0.1845], ["C", 0.8333, 0.6667, 0.1845], ["C", 0.8333, 0.1667, 0.1845], ["Si", 1.0, 0.5, 0.2272], ["Si", 0.1667, 0.8333, 0.2272], ["Si", 0.0, 0.0, 0.2272], ["Si", 0.1667, 0.3333, 0.2272], ["Si", 0.3333, 0.6667, 0.2272], ["Si", 0.3333, 0.1667, 0.2272], ["Si", 0.5, 0.5, 0.2272], ["Si", 0.6667, 0.8333, 0.2272], ["Si", 0.5, 1.0, 0.2272], ["Si", 0.6667, 0.3333, 0.2272], ["Si", 0.8333, 0.6667, 0.2272], ["Si", 0.8333, 0.1667, 0.2272], ["C", 0.1667, 0.6667, 0.2414], ["C", 0.3333, 0.0, 0.2414], ["C", 0.1667, 0.1667, 0.2414], ["C", 0.3333, 0.5, 0.2414], ["C", 0.5, 0.8333, 0.2414], ["C", 0.5, 0.3333, 0.2414], ["C", 0.6667, 0.6667, 0.2414], ["C", 0.8333, 0.0, 0.2414], ["C", 0.6667, 0.1667, 0.2414], ["C", 0.8333, 0.5, 0.2414], ["C", 0.0, 0.8333, 0.2414], ["C", 0.0, 0.3333, 0.2414], ["H", 0.1667, 0.6667, 0.2655], ["H", 0.3333, 0.0, 0.2655], ["H", 0.1667, 0.1667, 0.2655], ["H", 0.3333, 0.5, 0.2655], ["H", 0.5, 0.8333, 0.2655], ["H", 0.5, 0.3333, 0.2655], ["H", 0.6667, 0.6667, 0.2655], ["H", 0.8333, 0.0, 0.2655], ["H", 0.6667, 0.1667, 0.2655], ["H", 0.8333, 0.5, 0.2655], ["H", 0.0, 0.8333, 0.2655], ["H", 0.0, 0.3333, 0.2655], ["O", 0.7343, 0.1349, 0.8157], ["O", 0.5628, 0.1263, 0.732], ["Sm", 0.3023, 0.9591, 0.7491], ["O", 0.126, 0.876, 0.8999], ["Sm", 0.011, 0.1449, 0.9361], ["O", 0.4191, 0.0977, 0.8396], ["O", 0.8416, 0.6697, 0.963], ["O", 0.6909, 0.3284, 0.8504], ["O", 0.3004, 0.2785, 0.8154], ["O", 0.3089, 0.1447, 0.6557], ["O", 0.9193, 0.5964, 0.8357], ["O", 0.8434, 0.8262, 0.8007], ["O", 0.9461, 0.0645, 0.8431], ["O", 0.2037, 0.5314, 0.7647], ["Sm", 0.4633, 0.8327, 0.688], ["O", 0.2985, 0.0842, 0.7125], ["O", 0.4303, 0.6454, 0.8051], ["O", 0.9528, 0.9527, 0.7112], ["Hf", 0.8441, 0.0202, 0.6824], ["O", 0.4591, 0.6327, 0.7071], ["Hf", 0.2865, 0.4587, 0.6851], ["O", 0.8824, 0.1944, 0.7112], ["O", 0.0142, 0.3343, 0.9104], ["Sm", 0.6574, 0.6229, 0.6899], ["O", 0.9969, 0.0015, 0.655], ["O", 0.4906, 0.001, 0.9619], ["Hf", 0.1335, 0.9587, 0.6861], ["O", 0.5732, 0.4138, 0.7102], ["O", 0.1226, 0.8151, 0.7178], ["O", 0.0789, 0.9271, 0.7709], ["Sm", 0.705, 0.7172, 0.9332], ["Hf", 0.7596, 0.9649, 0.8166], ["O", 0.2862, 0.6972, 0.8507], ["O", 0.8351, 0.7175, 0.8916], ["Sm", 0.4803, 0.6949, 0.7558], ["O", 0.1067, 0.4676, 0.7043], ["Hf", 0.834, 0.3241, 0.9326], ["O", 0.0624, 0.4127, 0.8246], ["O", 0.0007, 0.9815, 0.9645], ["O", 0.5242, 0.7131, 0.9084], ["Hf", 0.7746, 0.5323, 0.8681], ["Sm", 0.2607, 0.8818, 0.8602], ["O", 0.4759, 0.4921, 0.6565], ["Sm", 0.0811, 0.3114, 0.7445], ["Sm", 0.1048, 0.0887, 0.8074], ["O", 0.7125, 0.1588, 0.905], ["Hf", 0.4912, 0.3086, 0.8281], ["O", 0.1655, 0.8426, 0.6551], ["O", 0.3041, 0.4625, 0.8829], ["O", 0.8436, 0.175, 0.6541], ["O", 0.8656, 0.4863, 0.7125], ["Sm", 0.4729, 0.6515, 0.8601], ["O", 0.1733, 0.3356, 0.9629], ["Hf", 0.2278, 0.6043, 0.8093], ["O", 0.1952, 0.7713, 0.7955], ["O", 0.9168, 0.5883, 0.7736], ["O", 0.081, 0.9081, 0.8388], ["Sm", 0.3186, 0.0125, 0.9342], ["O", 0.1562, 0.3287, 0.653], ["O", 0.5005, 0.0128, 0.6571], ["O", 0.6118, 0.3516, 0.7922], ["O", 0.4299, 0.962, 0.8956], ["O", 0.6262, 0.8904, 0.8499], ["O", 0.6879, 0.3308, 0.9613], ["O", 0.6786, 0.9138, 0.7713], ["O", 0.2427, 0.3193, 0.7171], ["Hf", 0.7231, 0.1023, 0.7457], ["O", 0.6754, 0.8496, 0.6572], ["O", 0.008, 0.509, 0.6516], ["O", 0.6806, 0.933, 0.7132], ["O", 0.8533, 0.4856, 0.9047], ["O", 0.9937, 0.502, 0.961], ["Sm", 0.0032, 0.684, 0.9322], ["O", 0.9559, 0.1012, 0.7716], ["Sm", 0.7069, 0.452, 0.7485], ["Sm", 0.5989, 0.9425, 0.927], ["O", 0.8357, 0.9507, 0.9089], ["O", 0.1209, 0.1367, 0.8935], ["O", 0.3304, 0.1753, 0.9621], ["O", 0.3719, 0.8085, 0.7355], ["O", 0.5811, 0.5041, 0.8523], ["Sm", 0.0801, 0.6148, 0.7362], ["O", 0.5116, 0.527, 0.9599], ["O", 0.669, 0.8508, 0.9641], ["O", 0.3318, 0.6757, 0.9616], ["O", 0.3306, 0.6575, 0.6558], ["Sm", 0.0981, 0.3126, 0.8682], ["O", 0.1701, 0.8343, 0.9631], ["O", 0.8363, 0.1674, 0.9622], ["O", 0.8212, 0.6707, 0.656], ["Hf", 0.8998, 0.3722, 0.6825], ["Sm", 0.6112, 0.0984, 0.8612], ["Sm", 0.327, 0.5147, 0.9326], ["O", 0.8484, 0.3034, 0.7617], ["Hf", 0.8692, 0.8867, 0.7545], ["O", 0.7128, 0.6843, 0.7423], ["Sm", 0.8418, 0.3705, 0.8087], ["Hf", 0.9954, 0.7525, 0.8033], ["O", 0.6988, 0.3318, 0.6569], ["Sm", 0.4965, 0.2134, 0.6871], ["Hf", 0.9779, 0.9404, 0.8798]]}, "structure_after_r2scan": {"lattice_angstrom": [[9.228, 5.328, 0.0], [-9.228, 5.328, 0.0], [0.0, 0.0, 44.333]], "sites_fractional": [["Si", 0.0026, 0.5037, 0.6154], ["Si", 0.1674, 0.8327, 0.618], ["Si", 0.9993, 0.9992, 0.6169], ["Si", 0.1617, 0.3301, 0.6162], ["Si", 0.3298, 0.6618, 0.6179], ["Si", 0.3244, 0.1597, 0.618], ["Si", 0.4941, 0.4947, 0.6189], ["Si", 0.6649, 0.8324, 0.6185], ["Si", 0.4997, 0.0039, 0.6187], ["Si", 0.6765, 0.3352, 0.6188], ["Si", 0.8342, 0.6678, 0.6193], ["Si", 0.8336, 0.1672, 0.6159], ["C", 0.1691, 0.6688, 0.6031], ["C", 0.3328, 0.9991, 0.6036], ["C", 0.1637, 0.165, 0.6028], ["C", 0.3313, 0.497, 0.6033], ["C", 0.4985, 0.8335, 0.6053], ["C", 0.5005, 0.3294, 0.6063], ["C", 0.6634, 0.6643, 0.6053], ["C", 0.8317, 0.9982, 0.6038], ["C", 0.667, 0.1663, 0.6035], ["C", 0.8342, 0.5028, 0.6035], ["C", 0.0002, 0.8331, 0.604], ["C", 0.9981, 0.3333, 0.6024], ["Si", 0.1675, 0.6676, 0.561], ["Si", 0.3332, 0.9997, 0.5614], ["Si", 0.1662, 0.1661, 0.5608], ["Si", 0.3332, 0.4996, 0.5612], ["Si", 0.4996, 0.8333, 0.5619], ["Si", 0.5003, 0.3324, 0.5622], ["Si", 0.6658, 0.6661, 0.562], ["Si", 0.8329, 0.9993, 0.5611], ["Si", 0.6664, 0.1667, 0.5612], ["Si", 0.833, 0.5005, 0.5613], ["Si", 0.0001, 0.8331, 0.5615], ["Si", 0.9995, 0.3332, 0.5605], ["C", 0.1667, 0.5, 0.5473], ["C", 0.3333, 0.8333, 0.5473], ["C", 0.1667, 1.0, 0.5473], ["C", 0.3333, 0.3333, 0.5473], ["C", 0.5, 0.6667, 0.5473], ["C", 0.5, 0.1667, 0.5473], ["C", 0.6667, 0.5, 0.5473], ["C", 0.8333, 0.8333, 0.5473], ["C", 0.6667, 1.0, 0.5473], ["C", 0.8333, 0.3333, 0.5473], ["C", 0.0, 0.6667, 0.5473], ["C", 0.0, 0.1667, 0.5473], ["Si", 0.1667, 0.5, 0.5046], ["Si", 0.3333, 0.8333, 0.5046], ["Si", 0.1667, 1.0, 0.5046], ["Si", 0.3333, 0.3333, 0.5046], ["Si", 0.5, 0.6667, 0.5046], ["Si", 0.5, 0.1667, 0.5046], ["Si", 0.6667, 0.5, 0.5046], ["Si", 0.8333, 0.8333, 0.5046], ["Si", 0.6667, 1.0, 0.5046], ["Si", 0.8333, 0.3333, 0.5046], ["Si", 0.0, 0.6667, 0.5046], ["Si", 0.0, 0.1667, 0.5046], ["C", 0.1667, 0.6667, 0.4903], ["C", 0.3333, 0.0, 0.4903], ["C", 0.1667, 0.1667, 0.4903], ["C", 0.3333, 0.5, 0.4903], ["C", 0.5, 0.8333, 0.4903], ["C", 0.5, 0.3333, 0.4903], ["C", 0.6667, 0.6667, 0.4903], ["C", 0.8333, 0.0, 0.4903], ["C", 0.6667, 0.1667, 0.4903], ["C", 0.8333, 0.5, 0.4903], ["C", 0.0, 0.8333, 0.4903], ["C", 0.0, 0.3333, 0.4903], ["Si", 0.1667, 0.6667, 0.4477], ["Si", 0.3333, 0.0, 0.4477], ["Si", 0.1667, 0.1667, 0.4477], ["Si", 0.3333, 0.5, 0.4477], ["Si", 0.5, 0.8333, 0.4477], ["Si", 0.5, 0.3333, 0.4477], ["Si", 0.6667, 0.6667, 0.4477], ["Si", 0.8333, 0.0, 0.4477], ["Si", 0.6667, 0.1667, 0.4477], ["Si", 0.8333, 0.5, 0.4477], ["Si", 0.0, 0.8333, 0.4477], ["Si", 0.0, 0.3333, 0.4477], ["C", 1.0, 0.5, 0.4337], ["C", 0.1667, 0.8333, 0.4337], ["C", 0.0, 0.0, 0.4337], ["C", 0.1667, 0.3333, 0.4337], ["C", 0.3333, 0.6667, 0.4337], ["C", 0.3333, 0.1667, 0.4337], ["C", 0.5, 0.5, 0.4337], ["C", 0.6667, 0.8333, 0.4337], ["C", 0.5, 1.0, 0.4337], ["C", 0.6667, 0.3333, 0.4337], ["C", 0.8333, 0.6667, 0.4337], ["C", 0.8333, 0.1667, 0.4337], ["Si", 1.0, 0.5, 0.391], ["Si", 0.1667, 0.8333, 0.391], ["Si", 0.0, 0.0, 0.391], ["Si", 0.1667, 0.3333, 0.391], ["Si", 0.3333, 0.6667, 0.391], ["Si", 0.3333, 0.1667, 0.391], ["Si", 0.5, 0.5, 0.391], ["Si", 0.6667, 0.8333, 0.391], ["Si", 0.5, 1.0, 0.391], ["Si", 0.6667, 0.3333, 0.391], ["Si", 0.8333, 0.6667, 0.391], ["Si", 0.8333, 0.1667, 0.391], ["C", 0.1667, 0.6667, 0.3767], ["C", 0.3333, 0.0, 0.3767], ["C", 0.1667, 0.1667, 0.3767], ["C", 0.3333, 0.5, 0.3767], ["C", 0.5, 0.8333, 0.3767], ["C", 0.5, 0.3333, 0.3767], ["C", 0.6667, 0.6667, 0.3767], ["C", 0.8333, 0.0, 0.3767], ["C", 0.6667, 0.1667, 0.3767], ["C", 0.8333, 0.5, 0.3767], ["C", 0.0, 0.8333, 0.3767], ["C", 0.0, 0.3333, 0.3767], ["H", 0.1667, 0.6667, 0.3526], ["H", 0.3333, 0.0, 0.3526], ["H", 0.1667, 0.1667, 0.3526], ["H", 0.3333, 0.5, 0.3526], ["H", 0.5, 0.8333, 0.3526], ["H", 0.5, 0.3333, 0.3526], ["H", 0.6667, 0.6667, 0.3526], ["H", 0.8333, 0.0, 0.3526], ["H", 0.6667, 0.1667, 0.3526], ["H", 0.8333, 0.5, 0.3526], ["H", 0.0, 0.8333, 0.3526], ["H", 0.0, 0.3333, 0.3526], ["Si", 0.9958, 0.4937, 0.0012], ["Si", 0.1683, 0.8362, 0.0017], ["Si", 0.0042, 0.9976, 0.0012], ["Si", 0.1646, 0.3302, 0.0011], ["Si", 0.3321, 0.6695, 0.9982], ["Si", 0.3341, 0.1736, 0.0001], ["Si", 0.505, 0.5032, 0.9989], ["Si", 0.6692, 0.8346, 0.0008], ["Si", 0.4959, 0.0021, 0.9998], ["Si", 0.6659, 0.3328, 0.9999], ["Si", 0.8404, 0.6669, 0.0008], ["Si", 0.8302, 0.1654, 0.0015], ["C", 0.1649, 0.6652, 0.0135], ["C", 0.333, 0.0039, 0.0146], ["C", 0.167, 0.167, 0.0153], ["C", 0.3347, 0.5019, 0.0126], ["C", 0.4996, 0.8347, 0.0132], ["C", 0.5024, 0.3369, 0.0139], ["C", 0.671, 0.668, 0.0137], ["C", 0.8356, 0.0009, 0.0143], ["C", 0.6641, 0.1657, 0.0144], ["C", 0.8324, 0.498, 0.0148], ["C", 0.0019, 0.8323, 0.0156], ["C", 0.9986, 0.3308, 0.015], ["Si", 0.1663, 0.6661, 0.0566], ["Si", 0.3333, 0.001, 0.0569], ["Si", 0.1668, 0.1666, 0.0571], ["Si", 0.3339, 0.5006, 0.056], ["Si", 0.4995, 0.8334, 0.0563], ["Si", 0.5005, 0.3342, 0.0565], ["Si", 0.6674, 0.6665, 0.0566], ["Si", 0.8339, 0.0003, 0.0569], ["Si", 0.6658, 0.1662, 0.0568], ["Si", 0.8328, 0.4995, 0.057], ["Si", 0.0003, 0.8331, 0.0574], ["Si", 0.9996, 0.3326, 0.0572], ["C", 0.1667, 0.5, 0.0709], ["C", 0.3333, 0.8333, 0.0709], ["C", 0.1667, 1.0, 0.0709], ["C", 0.3333, 0.3333, 0.0709], ["C", 0.5, 0.6667, 0.0709], ["C", 0.5, 0.1667, 0.0709], ["C", 0.6667, 0.5, 0.0709], ["C", 0.8333, 0.8333, 0.0709], ["C", 0.6667, 1.0, 0.0709], ["C", 0.8333, 0.3333, 0.0709], ["C", 0.0, 0.6667, 0.0709], ["C", 0.0, 0.1667, 0.0709], ["Si", 0.1667, 0.5, 0.1136], ["Si", 0.3333, 0.8333, 0.1136], ["Si", 0.1667, 1.0, 0.1136], ["Si", 0.3333, 0.3333, 0.1136], ["Si", 0.5, 0.6667, 0.1136], ["Si", 0.5, 0.1667, 0.1136], ["Si", 0.6667, 0.5, 0.1136], ["Si", 0.8333, 0.8333, 0.1136], ["Si", 0.6667, 1.0, 0.1136], ["Si", 0.8333, 0.3333, 0.1136], ["Si", 0.0, 0.6667, 0.1136], ["Si", 0.0, 0.1667, 0.1136], ["C", 0.1667, 0.6667, 0.1278], ["C", 0.3333, 0.0, 0.1278], ["C", 0.1667, 0.1667, 0.1278], ["C", 0.3333, 0.5, 0.1278], ["C", 0.5, 0.8333, 0.1278], ["C", 0.5, 0.3333, 0.1278], ["C", 0.6667, 0.6667, 0.1278], ["C", 0.8333, 0.0, 0.1278], ["C", 0.6667, 0.1667, 0.1278], ["C", 0.8333, 0.5, 0.1278], ["C", 0.0, 0.8333, 0.1278], ["C", 0.0, 0.3333, 0.1278], ["Si", 0.1667, 0.6667, 0.1704], ["Si", 0.3333, 0.0, 0.1704], ["Si", 0.1667, 0.1667, 0.1704], ["Si", 0.3333, 0.5, 0.1704], ["Si", 0.5, 0.8333, 0.1704], ["Si", 0.5, 0.3333, 0.1704], ["Si", 0.6667, 0.6667, 0.1704], ["Si", 0.8333, 0.0, 0.1704], ["Si", 0.6667, 0.1667, 0.1704], ["Si", 0.8333, 0.5, 0.1704], ["Si", 0.0, 0.8333, 0.1704], ["Si", 0.0, 0.3333, 0.1704], ["C", 1.0, 0.5, 0.1845], ["C", 0.1667, 0.8333, 0.1845], ["C", 0.0, 0.0, 0.1845], ["C", 0.1667, 0.3333, 0.1845], ["C", 0.3333, 0.6667, 0.1845], ["C", 0.3333, 0.1667, 0.1845], ["C", 0.5, 0.5, 0.1845], ["C", 0.6667, 0.8333, 0.1845], ["C", 0.5, 1.0, 0.1845], ["C", 0.6667, 0.3333, 0.1845], ["C", 0.8333, 0.6667, 0.1845], ["C", 0.8333, 0.1667, 0.1845], ["Si", 1.0, 0.5, 0.2272], ["Si", 0.1667, 0.8333, 0.2272], ["Si", 0.0, 0.0, 0.2272], ["Si", 0.1667, 0.3333, 0.2272], ["Si", 0.3333, 0.6667, 0.2272], ["Si", 0.3333, 0.1667, 0.2272], ["Si", 0.5, 0.5, 0.2272], ["Si", 0.6667, 0.8333, 0.2272], ["Si", 0.5, 1.0, 0.2272], ["Si", 0.6667, 0.3333, 0.2272], ["Si", 0.8333, 0.6667, 0.2272], ["Si", 0.8333, 0.1667, 0.2272], ["C", 0.1667, 0.6667, 0.2414], ["C", 0.3333, 0.0, 0.2414], ["C", 0.1667, 0.1667, 0.2414], ["C", 0.3333, 0.5, 0.2414], ["C", 0.5, 0.8333, 0.2414], ["C", 0.5, 0.3333, 0.2414], ["C", 0.6667, 0.6667, 0.2414], ["C", 0.8333, 0.0, 0.2414], ["C", 0.6667, 0.1667, 0.2414], ["C", 0.8333, 0.5, 0.2414], ["C", 0.0, 0.8333, 0.2414], ["C", 0.0, 0.3333, 0.2414], ["H", 0.1667, 0.6667, 0.2655], ["H", 0.3333, 0.0, 0.2655], ["H", 0.1667, 0.1667, 0.2655], ["H", 0.3333, 0.5, 0.2655], ["H", 0.5, 0.8333, 0.2655], ["H", 0.5, 0.3333, 0.2655], ["H", 0.6667, 0.6667, 0.2655], ["H", 0.8333, 0.0, 0.2655], ["H", 0.6667, 0.1667, 0.2655], ["H", 0.8333, 0.5, 0.2655], ["H", 0.0, 0.8333, 0.2655], ["H", 0.0, 0.3333, 0.2655], ["O", 0.7211, 0.1128, 0.8139], ["O", 0.5659, 0.1313, 0.7328], ["Sm", 0.3039, 0.9671, 0.7502], ["O", 0.0898, 0.8462, 0.8989], ["Sm", 0.9837, 0.1306, 0.9358], ["O", 0.404, 0.0739, 0.8407], ["O", 0.8624, 0.6686, 0.9637], ["O", 0.6918, 0.3119, 0.851], ["O", 0.309, 0.2658, 0.809], ["O", 0.2967, 0.1382, 0.6545], ["O", 0.9226, 0.585, 0.838], ["O", 0.8318, 0.8096, 0.8009], ["O", 0.9209, 0.0456, 0.8435], ["O", 0.2097, 0.5293, 0.765], ["Sm", 0.4468, 0.8309, 0.6873], ["O", 0.2921, 0.0768, 0.711], ["O", 0.4295, 0.6348, 0.807], ["O", 0.9384, 0.9359, 0.7102], ["Hf", 0.837, 0.0135, 0.6815], ["O", 0.454, 0.6305, 0.7055], ["Hf", 0.2888, 0.4542, 0.6835], ["O", 0.8809, 0.186, 0.7104], ["O", 0.0013, 0.3545, 0.911], ["Sm", 0.6659, 0.6304, 0.6897], ["O", 0.9933, 0.9991, 0.6546], ["O", 0.4792, 0.0033, 0.9628], ["Hf", 0.1263, 0.9505, 0.6845], ["O", 0.5654, 0.4144, 0.7102], ["O", 0.1135, 0.8132, 0.7174], ["O", 0.0711, 0.9118, 0.7721], ["Sm", 0.7126, 0.6944, 0.9314], ["Hf", 0.7391, 0.9396, 0.8158], ["O", 0.2567, 0.6383, 0.8548], ["O", 0.7805, 0.7081, 0.8771], ["Sm", 0.4744, 0.6791, 0.7553], ["O", 0.1082, 0.4597, 0.7035], ["Hf", 0.8083, 0.3141, 0.9344], ["O", 0.0668, 0.3818, 0.8201], ["O", 0.0141, 0.9885, 0.9649], ["O", 0.5149, 0.6899, 0.9099], ["Hf", 0.7626, 0.5158, 0.8679], ["Sm", 0.2372, 0.8434, 0.8591], ["O", 0.4756, 0.483, 0.6561], ["Sm", 0.0845, 0.3035, 0.7443], ["Sm", 0.0929, 0.085, 0.808], ["O", 0.7, 0.1414, 0.9082], ["Hf", 0.4833, 0.2799, 0.8271], ["O", 0.1715, 0.8386, 0.655], ["O", 0.3067, 0.4282, 0.8857], ["O", 0.8398, 0.1698, 0.6535], ["O", 0.8613, 0.4741, 0.711], ["Sm", 0.4788, 0.6239, 0.8609], ["O", 0.1546, 0.3206, 0.9644], ["Hf", 0.2262, 0.5867, 0.8103], ["O", 0.1891, 0.7568, 0.8031], ["O", 0.9126, 0.5775, 0.7748], ["O", 0.07, 0.9001, 0.8387], ["Sm", 0.3, 0.0215, 0.9329], ["O", 0.1511, 0.3233, 0.6526], ["O", 0.5024, 0.0182, 0.6557], ["O", 0.6071, 0.3193, 0.7926], ["O", 0.4046, 0.9374, 0.8966], ["O", 0.605, 0.8697, 0.8492], ["O", 0.6732, 0.3283, 0.9631], ["O", 0.6703, 0.9017, 0.7702], ["O", 0.252, 0.3168, 0.7156], ["Hf", 0.7215, 0.0932, 0.7449], ["O", 0.6712, 0.8442, 0.6566], ["O", 0.0117, 0.5093, 0.6516], ["O", 0.671, 0.9302, 0.7119], ["O", 0.8154, 0.4916, 0.9097], ["O", 0.9796, 0.4741, 0.9641], ["Sm", 0.035, 0.6609, 0.9346], ["O", 0.9424, 0.0839, 0.7698], ["Sm", 0.6975, 0.4254, 0.748], ["Sm", 0.5681, 0.9097, 0.9296], ["O", 0.8236, 0.9269, 0.9098], ["O", 0.1023, 0.1235, 0.8928], ["O", 0.336, 0.1886, 0.9637], ["O", 0.3599, 0.8025, 0.7367], ["O", 0.5611, 0.4613, 0.8526], ["Sm", 0.0784, 0.6103, 0.7357], ["O", 0.5169, 0.5176, 0.9616], ["O", 0.6763, 0.8377, 0.964], ["O", 0.3274, 0.6755, 0.9608], ["O", 0.326, 0.6484, 0.6548], ["Sm", 0.0913, 0.3173, 0.8695], ["O", 0.1734, 0.8407, 0.9643], ["O", 0.8221, 0.1665, 0.9638], ["O", 0.8345, 0.6748, 0.6556], ["Hf", 0.9016, 0.3656, 0.6809], ["Sm", 0.6008, 0.0764, 0.8625], ["Sm", 0.3258, 0.4926, 0.9348], ["O", 0.8492, 0.2968, 0.7599], ["Hf", 0.8671, 0.8735, 0.7541], ["O", 0.7073, 0.6749, 0.7431], ["Sm", 0.8414, 0.3555, 0.8085], ["Hf", 0.9845, 0.739, 0.8049], ["O", 0.7056, 0.3349, 0.6557], ["Sm", 0.4925, 0.2175, 0.6843], ["Hf", 0.9583, 0.9236, 0.8779]]}, "definitions": "The barrier for holes is the channel's valence edge less the insulator's, and that for electrons is the insulator's conduction edge less the channel's. By our own rule, the glass's valence edge passes over one filled level for every 20 anions, which in oxides usually puts it 0.2 to 0.7 eV under the highest, and with nitrogen can put it further. Its conduction edge passes over up to as many empty levels that are spread over fewer than ten atoms.", "run_times": ["r²SCAN and HSE06 on the channel's crystal in our DFT code (8 atoms): 8 s on 16 vCPUs (Intel Xeon).", "melt, quench and vibrations of the glass with PET-MAD, 6 runs (100 atoms): 1,851 to 1,987 s each on 4 vCPUs (AMD EPYC).", "r²SCAN relaxation of the glass in our DFT code, 6 runs (100 atoms): 214 to 897 s each on 16 vCPUs (Intel Xeon).", "levels of the glass in our DFT code, once with HSE06 and twice with dielectric-dependent PBE0, 6 runs (100 atoms): 527 to 789 s each on 16 vCPUs (Intel Xeon).", "melt and quench of the insulator on the channel with PET-MAD, 10 runs (269 atoms): 707 to 1,552 s each on 16 vCPUs (AMD EPYC, Intel Xeon).", "r²SCAN relaxation of the stack in our DFT code, 10 runs (365 atoms): 234 to 683 s each on 16 vCPUs (AMD EPYC, Intel Xeon)."]}